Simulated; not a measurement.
{"formula": "Ti5PdZn4", "space_group": "Pmmm", "property": "electric field gradients and quadrupole couplings", "method": {"name": "r²SCAN", "program": "our DFT code", "known_error": "In our tests on 74 crystals, none a known magnet or with a U, 83 quadrupole couplings lay typically 10% from the measured ones, but small ones can be far off, and in four salts with nearly degenerate d orbitals Fe's Mössbauer splittings were mostly 1.6 to 3 times too large."}, "notes": ["The gradients are for atoms at rest. Vzz is the tensor's principal value of largest size. A coupling is the size of eQVzz/h, for the isotope's tabulated quadrupole moment Q (Stone, IAEA, INDC(NDS)-0833, 2021). A site's number counts its element's sites in the structure's order.", "The gradient at Pd is what is left of large parts that cancel. In our repeats of gradients over 0.3 × 10²¹ V/m² that passed our other checks, our DFT code's and VASP's sizes differed by over a quarter at 3 of 36 sites of Pd and 12 of 55 of Pt.", "The gradients are those of the magnetic state, whose order, uneven filling of the orbitals or slight distortion can give a site a gradient or an asymmetry that the structure's symmetry forbids. Where it makes a site's atoms differ, the largest is given. An NQR line leaves out the hyperfine field of that order, which would split it.", "The remaining notes are on the crystal's structure and ground state.", "r²SCAN can give a metal moments that are too large, or that the real one lacks, and can choose the wrong order."], "caution": "Some of these results are doubtful; see the notes after them.", "structure": {"cell": {"a": 2.811, "b": 3.889, "c": 14.074}, "sites": [["Ti", "1a", 0, 0, 0], ["Ti", "2q", 0, 0, 0.2005], ["Ti", "2q", 0, 0, 0.3992], ["Pd", "1h", 0.5, 0.5, 0.5], ["Zn", "2t", 0.5, 0.5, 0.0996], ["Zn", "2t", 0.5, 0.5, 0.2999]], "relaxed_in": "r²SCAN", "starting_structure": "a calculated one from the Alexandria database"}, "values": {"sites": {"Ti1": {"Vzz_1e21_V_per_m2": 1.93, "asymmetry": 0.1, "isotope": "49Ti", "quadrupole_coupling_size_MHz": 11.5, "highest_NQR_line_MHz": 2.46}, "Ti2": {"Vzz_1e21_V_per_m2": 1.95, "asymmetry": 0.08, "isotope": "49Ti", "quadrupole_coupling_size_MHz": 11.7, "highest_NQR_line_MHz": 2.5}, "Ti3": {"Vzz_1e21_V_per_m2": 1.52, "asymmetry": 0.17, "isotope": "49Ti", "quadrupole_coupling_size_MHz": 9.1, "highest_NQR_line_MHz": 1.94}, "Pd": {"Vzz_1e21_V_per_m2": 1.65, "asymmetry": 0.33, "isotope": "105Pd", "quadrupole_coupling_size_MHz": 26.3, "highest_NQR_line_MHz": 7.73}, "Zn1": {"Vzz_1e21_V_per_m2": -4.47, "asymmetry": 0.04, "Vzz_axis": "along b", "isotope": "67Zn", "quadrupole_coupling_size_MHz": 13.2, "highest_NQR_line_MHz": 3.96}, "Zn2": {"Vzz_1e21_V_per_m2": -4.71, "asymmetry": 0.09, "Vzz_axis": "along b", "isotope": "67Zn", "quadrupole_coupling_size_MHz": 13.9, "highest_NQR_line_MHz": 4.16}}}, "ground_state": {"method": "r²SCAN", "program": "our DFT code", "energy_above_hull_meV_per_atom": 16, "magnetic_order": "antiferromagnetic", "kind_of_order_is_decided_in_this_method": false}, "notes_on_the_results": {"notes": ["At Ti1, Ti2, Ti3 and Pd, a coarser mesh of k-points may change the gradient by up to a quarter, or by 0.04 × 10²¹ V/m² where it is small.", "The remaining notes are on the crystal's structure and ground state.", "The crystal's relaxation began in space group P4/mmm with 10 atoms in the primitive cell, and didn't keep that symmetry.", "The magnetic order is undecided, since the lowest states are too close to rank with confidence.", "Against the structure on which the magnetic orders were first compared, the lowest one's relaxation strains the crystal by up to 18.8%."]}, "run_times": {"this_property": ["Our DFT code, r²SCAN single point with electric field gradients, 2 runs (20 atoms, spin-polarised): 71 s (280 k-points) and 1.8 min (612 k-points) on 16 vCPUs (Intel Xeon)."]}}